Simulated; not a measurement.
{"formula": "LaRhPF", "space_group": "P4/nmm", "property": "plasma frequency and Fermi velocity", "method": {"name": "r²SCAN", "program": "The DFT code and BoltzTraP2 26.3.1", "known_error": "In our tests on 28 metals, its plasma frequencies missed the measured ones by 13% in the median and were mostly too high, most of all in the magnets Fe and FeSn, at 1.7 and 2.6 times the measured."}, "notes": ["BoltzTraP2 interpolated the bands from 6336 irreducible k-points. The sums over the Fermi surface are at 300 K, without spin–orbit coupling. The plasma frequency is Drude's, unscreened. All electrons are taken to have one mean free path λ, which isn't calculated. Correlations that make electrons heavier are left out."], "structure": {"origin_choice": 2, "cell": {"a": 3.924, "c": 8.767}, "sites": [["La", "2c", 0.25, 0.25, 0.3106], ["Rh", "2a", 0.75, 0.25, 0], ["P", "2c", 0.25, 0.25, 0.8457], ["F", "2b", 0.75, 0.25, 0.5]], "relaxed_in": "r²SCAN", "starting_structure": "a calculated one from the Alexandria database"}, "values": {"plasma_frequency_eV": 1.74, "rms_fermi_velocity_1e5_m_per_s": 3.11, "resistivity_times_mean_free_path_1e-16_ohm_m2": 55.6, "lowest_plasma_frequency_eV": 0.9, "highest_plasma_frequency_eV": 2.03, "resistivity_times_mean_free_path_along_best_axis_1e-16_ohm_m2": 41.1, "resistivity_times_mean_free_path_along_worst_axis_1e-16_ohm_m2": 189}, "ground_state": {"method": "r²SCAN", "program": "dft", "energy_above_hull_meV_per_atom": 28, "magnetic_order": "none"}, "notes_on_the_results": {"notes": ["The plasma frequency is 2.03 eV in the ab plane and 0.90 along c, with a root mean square of 1.74. On their own k-mesh, these sums have 0.20 states per eV and atom at the Fermi level.", "The resistivity times λ is 41.1 × 10⁻¹⁶ Ω m² in the ab plane and 189 along c, with a harmonic mean of 55.6."]}, "run_times": {"this_property": ["r²SCAN single point with band energies, 2 runs (8 atoms, 294 k-points): 14 s (bands at 72 k-points) and 15 s (bands at 147 k-points) on 4 vCPUs (AMD EPYC).", "r²SCAN single point with band energies, 12 runs (8 atoms, 294 k-points): from 8 s (bands at 320 k-points) to 26 s (bands at 2,112 k-points) on 16 vCPUs (AMD EPYC), summing to 3.0 min.", "BoltzTraP2, band interpolation and Boltzmann transport, 5 runs (8 atoms, 4 bands): from 2 s (72 irreducible k-points) to 47 s (2,400 irreducible k-points) on 4 vCPUs (AMD EPYC), summing to 62 s.", "BoltzTraP2, band interpolation and Boltzmann transport (8 atoms, 4 bands, 6,336 irreducible k-points): 4.7 min on 32 vCPUs (AMD EPYC).", "Together these used 3.4 vCPU-hours."]}}